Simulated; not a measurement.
{"formula": "In2Te3", "space_group": "R-3m", "property": "barrier to an atom's migration", "of": {"atom": "Te", "mechanism": "vacancy", "path": "the easiest"}, "method": {"name": "a search for hops in the learned potential PET-MAD, which gave no path to be calculated in r²SCAN+rVV10", "program": "UPET 0.3.1 and ASE 3.30", "known_error": "Nonmetals' vacancies in metals weren't tested against measurements, but plain r²SCAN missed 15 measured barriers of other vacancies by 0.12 eV on average."}, "notes": ["Within one search, any second potential only recalculates the energies, with no atom moved, and its figures aren't given here.", "The values leave out spin–orbit coupling.", "The remaining notes are on the crystal's structure and ground state.", "A real form can lie above another if it is made at high pressure or temperature. DFT can also misrank two forms, as r²SCAN puts rutile above anatase, and hcp Co above bcc."], "caution": "The crystal's structure or ground state is in some doubt; see the notes after the results.", "values": {"barrier_eV": null}, "structure": {"cell": {"a": 4.265, "c": 29.464}, "sites": [["In", "6c", 0, 0, 0.3998], ["Te", "3a", 0, 0, 0], ["Te", "6c", 0, 0, 0.2163]], "relaxed_in": "r²SCAN+rVV10", "starting_structure": "a calculated one from the Materials Project"}, "ground_state": {"method": "r²SCAN+rVV10", "program": "dft", "energy_above_hull_meV_per_atom": 50, "magnetic_order": "none"}, "notes_on_the_results": {"notes": ["No barrier is given, since the perfect crystal is unstable in the learned potential PET-MAD: relaxed from small random shifts, its atoms end up to 0.4 Å from their sites, and its energy falls by 11 meV per atom, which is too far for the search to follow hops between those sites. That rests on structures that the potential relaxed and DFT didn't.", "The remaining notes are on the crystal's structure and ground state.", "The crystal lies 50 meV per atom above another structure of this formula, one from our own calculations in space group Cc."]}, "run_times": {"this_property": ["The learned potential PET-MAD, relaxations and nudged elastic bands for a vacancy's hops, unfinished (79 atoms): 46 s on 16 vCPUs (AMD EPYC)."]}}